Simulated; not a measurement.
{"formula": "Pr(HF)(BF4)2F", "space_group": "P2_1/m", "property": "barrier to an ion's migration", "of": {"ion": "H", "charge": 1, "mechanism": "vacancy", "path": "the easiest"}, "method": {"name": "HSE06 in a supercell, on paths from nudged elastic bands in the learned potential PET-OMat", "program": "Our DFT code, with UPET 0.3.1 and ASE 3.30 for the paths", "known_error": "In our tests on 21 barriers of charged defects in insulators, nearly all of them vacancies, HSE06 missed the measured one by 0.16 eV on average and was too low in 17, where r²SCAN missed by 0.13 eV; the only one of H was an added proton's."}, "notes": ["The barrier is the least energy, above the lowest form of one isolated vacancy, at which the hops that were found join into an endless path. The energy to make the vacancy, its binding to other defects, and zero-point motion are left out.", "The potential's own figures and the size corrections come from structures that the learned potential PET-OMat relaxed and DFT didn't. The potential was trained on PBE, and has no notion of charge.", "Each energy has its own size correction, for the strain between the defect and its periodic copies, which the potential finds in a cell of 280 atoms.", "HSE06 samples the supercell's whole zone with one special k-point.", "The search follows a limited number of forms and hops, and can miss a lower path.", "Fixed settings of the search for hops, unless a run says otherwise: BFGS relaxes the defect's forms to 0.015 eV/Å or for 150 steps, whichever comes first. Each hop is first relaxed halfway along, in up to 5 of the roomiest ways past the atoms in between. Only hops that may bear on a barrier, and a few more, get a band, by one of those ways. Another way gets one only if its middle lies below that band's top, so a lower way can be missed. A band starts with 5 to 9 images between its ends, and has springs of 1 eV/Å² and the improved tangent. FIRE moves it to 0.3 eV/Å or for 25 steps, and then, with its top image climbing and looser limits for the others, to 0.04 eV/Å or for 80 steps. A band that passes a resting place is split there. A top image that hasn't settled is then moved on its own, by BFGS. A hop is given up if its ends relax to other places, if over 0.12 eV/Å is left on its top image, or if an atom jumps over 2.2 Å between images. In a larger cell BFGS relaxes each form and saddle to 0.01 eV/Å or for 110 steps, with a saddle kept from moving along its unstable mode, or along its band if none is found. It counts as lost there if its fastest atom's distance to one of its 4 nearest neighbours changes by over 0.3 Å. Any band still running 120 minutes into the search is stopped, and so is any relaxation at 180 minutes.", "Fixed settings of the denser bands in PET-OMat: up to 12 hops that still have no saddle, and may decide the easiest path or the barrier that was asked for, get such bands from two starts, and keep the lower. Those have 7 to 35 images between their ends, whatever number the run has set, and springs of 5 eV/Å². FIRE moves them whole for up to 250 steps, and only then do their top images climb, by BFGS. They are given up 220 minutes into the search, and in this potential the search's other two limits on time are 180 minutes longer than usual.", "Fixed settings of DFT's correction of a hop: it takes up to 10 quasi-Newton steps, which start from the potential's force constants and move no atom over 0.2 Å. They end once the next is predicted to change the energy by under 0.02 eV, or 0.06 after the last that is allowed, and that change is added. A saddle whose first forces reach 0.15 eV/Å (rms) is also tested by a step off it, if any step is left. HSE06 takes its own such steps after the semilocal functional's, from that one's geometry and force constants wherever it has settled the cell.", "The remaining notes are on the crystal's structure and ground state.", "Pr is calculated as trivalent, with its 4f electrons held in the core, so their moment and levels are left out. Its PAW file is pslibrary's, regenerated with an added f projector that was set by agreement with VASP.", "Pr's filled 4f level can really lie above the anions' bands, and narrow the gap greatly.", "The gap in r²SCAN is usually too narrow, unless a real 4f level lies inside it."], "caution": "Some of these results are doubtful; see the notes after them.", "values": {"barrier_eV": 1.48, "path_crosses_the_crystal": "along b", "hops_calculated_in_DFT": [{"between": "two H sites", "length_Å": 3.69, "saddle_above_the_lowest_form_eV": 1.48}], "neighbours_of_the_moving_ion": {"at_the_limiting_saddle": "1 F at 1.00 Å", "nearest_other_atom_there": "F at 1.58 Å", "nearest_F_there_had_they_not_moved": "1.36 Å", "nearest_F_when_it_is_on_its_lattice_site": "1 at 0.96 Å"}, "size_correction_in_the_barrier_eV": -0.14, "by_the_learned_potential_alone": {"barrier_eV": 1.33, "energies_along_the_limiting_hop_without_size_correction_eV": [0.0, 0.09, 0.32, 1.47, 1.41, 1.47, 0.31, 0.06, 0.0], "limiting_hop_bows_by_Å": 0.2}}, "structure": {"cell": {"a": 7.192, "b": 5.928, "c": 8.756, "beta": 112.88}, "sites": [["Pr", "2e", 0.2357, 0.25, 0.1582], ["B", "2e", 0.4219, 0.25, 0.8107], ["B", "2e", 0.739, 0.25, 0.5493], ["H", "2e", 0.9453, 0.25, 0.3636], ["F", "2a", 0, 0, 0], ["F", "2e", 0.2809, 0.25, 0.8868], ["F", "2e", 0.33, 0.25, 0.6428], ["F", "2e", 0.5757, 0.25, 0.3959], ["F", "2e", 0.9192, 0.25, 0.525], ["F", "2e", 0.9522, 0.25, 0.2561], ["F", "4f", 0.2695, 0.5575, 0.3605], ["F", "4f", 0.4527, 0.5573, 0.1322]], "relaxed_in": "r²SCAN", "starting_structure": "a calculated one from the Materials Project"}, "ground_state": {"method": "r²SCAN", "program": "our DFT code", "energy_above_hull_meV_per_atom": 0, "magnetic_order_without_4f_moments": "none"}, "notes_on_the_results": {"notes": ["The supercell has 56 atoms and repeats every 8.9 Å, with the crystal's lattice held. The vacancy is made by removing H⁺, against a uniform background charge. That sets only the whole cell's charge, and a real vacancy may take another. The lattice is r²SCAN's, and HSE06's own could give another barrier. The potential has no notion of charge, so its own energies may be those of another charge.", "In the potential, and before any correction for the cell's size, the limiting hop has a resting place on the way, 0.06 eV below the saddle.", "For comparison, r²SCAN by our DFT code puts the limiting saddle 1.42 eV above the same form of the vacancy, with the same correction for the cell's size, where HSE06 has 1.48. r²SCAN's forces were already small for the vacancy, which it left as the potential had relaxed it.", "The vacancy and the saddle were both started with a spin, and ended with none.", "On the vacancy as the potential had relaxed it, HSE06 found forces of 0.20 eV/Å (rms), and took 1 step, which moved atoms by up to 0.06 Å. On the saddle as r²SCAN had relaxed it, HSE06 found forces of 0.20 eV/Å (rms), and took 3 steps, which moved atoms by up to 0.06 Å.", "For such a defect a potential can be much farther from DFT than for a simple ion in a salt. To the potential this lattice is squeezed, with a mean pressure of 1.8 GPa, which can shift its own values.", "In the supercell the potential has 1.47 eV for the saddle that limits its own easiest path, and on the same structures, with no atom moved, a second potential, MACE-MPA-0, has 1.43 eV."]}, "run_times": {"this_property": ["Our DFT code, HSE06 single point, 7 runs: from 67 s (28 atoms, 12 k-points) to 2.3 min (55 atoms, 1 k-point, spin-polarised, charged cell) on 16 vCPUs, summing to 13 min.", "Our DFT code, r²SCAN single point, 5 runs: from 8 s (28 atoms, 12 k-points) to 34 s (55 atoms, 1 k-point, spin-polarised, charged cell) on 4 vCPUs, summing to 2.0 min.", "The learned potential PET-OMat, relaxations and nudged elastic bands for a vacancy's hops, then single points of the smaller cell in MACE-MPA-0 (55 atoms, at least 1 path, minima and saddles relaxed again with 279 atoms): 4.5 min on 16 vCPUs (Intel Xeon).", "The learned potential PET-OMat, finite-difference Hessian to precondition DFT's steps, 2 runs (55 atoms): 45 to 46 s each on 4 vCPUs (AMD EPYC).", "Together these used 4.8 vCPU-hours."]}}